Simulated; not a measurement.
{"formula": "Ni2CrO2(BO3)", "space_group": "Pbam", "property": "magnetic ground state among collinear orders", "method": {"name": "r²SCAN+U (U = 2.4 eV on Ni and 1 eV on Cr)", "program": "dft", "known_error": "On oxides and halides with a U in our tests, it told rightly whether a magnet has a net moment or is an antiferromagnet in 158 of 184, missed measured ordered moments by 0.3 μB on average, and gave an order to 10 of 11 that really have none. Its competing phases and elements may have used any of our builds. Put on one zero, their energies agreed within 0.13 meV per atom in nine of ten, but about one magnetic run in fifty ended in another state."}, "notes": ["The moments are spins alone, and a site's is that within a sphere whose radius is about 0.4 of its atom's shortest bond.", "A label such as Ni1 counts that element's sites, in the structure's order.", "In our tests on oxides, the gap in r²SCAN with a U missed measured ones by 0.5 eV on average, and was about as often too wide as too narrow."], "caution": "Some of these results are doubtful; see the notes after them.", "values": {"magnetic_order": "antiferromagnetic", "kind_of_order_is_decided_in_this_method": true, "net_moment_μB_per_formula_unit": 0.0, "site_moments_μB": {"Ni1": [1.68, -1.68], "Ni2": [1.7, -1.7], "Ni3": [1.68, -1.68], "Cr": [2.44, -2.44], "O1": [0.06, -0.06], "O2": [0.13, -0.13], "O3": [0.08, -0.08], "O4": [0.06, -0.06], "O5": [0.04, -0.04]}, "list_of_orders": [{"order": "the ground state's order (spins opposed in none of the Cr–Ni2 pairs at 2.76 Å, all of the Cr–Ni1 pairs at 3.01 Å, none of the Ni2–Ni3 pairs at 3.04 Å, all of the Cr–Ni3 pairs at 3.38 Å and none of the Cr–Ni2 pairs at 4.07 Å)", "energy_meV_per_magnetic_atom": -21}, {"order": "spins opposed in none of the Cr–Ni2 pairs at 2.76 Å, all of the Cr–Ni1 pairs at 3.01 Å, all of the Ni2–Ni3 pairs at 3.04 Å, all of the Cr–Ni3 pairs at 3.38 Å and none of the Cr–Ni2 pairs at 4.07 Å", "energy_meV_per_magnetic_atom": -18.5}, {"order": "spins opposed in none of the Cr–Ni2 pairs at 2.76 Å, none of the Cr–Ni1 pairs at 3.01 Å, all of the Ni2–Ni3 pairs at 3.04 Å, all of the Cr–Ni3 pairs at 3.38 Å and none of the Cr–Ni2 pairs at 4.07 Å", "energy_meV_per_magnetic_atom": -16.9}, {"order": "Cr opposed to Ni (spins opposed in all of the Cr–Ni2 pairs at 2.76 Å, all of the Cr–Ni1 pairs at 3.01 Å, none of the Ni2–Ni3 pairs at 3.04 Å, all of the Cr–Ni3 pairs at 3.38 Å and all of the Cr–Ni2 pairs at 4.07 Å)", "energy_meV_per_magnetic_atom": -8.6}, {"order": "parallel spins", "energy_meV_per_magnetic_atom": 0}]}, "structure": {"cell": {"a": 9.227, "b": 12.109, "c": 2.991}, "sites": [["Ni", "2a", 0, 0, 0], ["Ni", "2d", 0, 0.5, 0.5], ["Ni", "4g", -0.0004, 0.2811, 0], ["Cr", "4h", 0.2408, 0.1138, 0.5], ["B", "4h", 0.2294, 0.8608, 0.5], ["O", "4g", 0.1099, 0.1431, 0], ["O", "4g", 0.1192, 0.577, 0], ["O", "4h", 0.1222, 0.3593, 0.5], ["O", "4h", 0.1525, 0.9591, 0.5], ["O", "4h", 0.1548, 0.762, 0.5]], "relaxed_in": "r²SCAN+U (U = 2.4 eV on Ni and 1 eV on Cr)", "starting_structure": "a calculated one from the Materials Project"}, "ground_state": {"method": "r²SCAN+U", "program": "dft", "energy_above_hull_meV_per_atom": 0}, "notes_on_the_results": {"notes": ["By their coarse meshes of k-points, the list's energies can be several meV off.", "Spins are parallel out to 2.99 Å, and opposed in all of the Cr–Ni1 pairs at 3.01 Å and in none of the Ni2–Ni3 pairs at 3.04 Å. The pairs that O bridges at over 140° are Cr–O–Ni at 4.07 Å (165°), all parallel.", "This is the lowest state found from 62 collinear starts. The list's distances and energies, per Ni or Cr atom, are from rougher runs with fewer k-points, on the structure relaxed from parallel spins. With the two compared states relaxed and with the full k-points, this state lies 22 meV per Ni or Cr atom below parallel spins. The list leaves out further states, from −16.5 up."]}}